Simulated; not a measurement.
{"formula": "KVH2Cl8", "space_group": "P-1", "property": "electric field gradients and quadrupole couplings", "method": {"name": "r²SCAN+rVV10", "program": "dft", "known_error": "In our tests on 74 crystals, 83 quadrupole couplings of various elements lay typically 10% from the measured ones, and within 25% four times in five, though small ones can be far off."}, "notes": ["The gradients are for atoms at rest. Vzz is the tensor's principal value of largest size. A coupling is the size of eQVzz/h, for the isotope's tabulated quadrupole moment Q (Stone, IAEA, INDC(NDS)-0833, 2021). A site's number counts its element's sites in the structure's order.", "Our tests had no ²H."], "caution": "The crystal's structure or ground state is in some doubt; see the notes after the results.", "structure": {"cell": {"a": 5.943, "b": 6.052, "c": 8.54, "alpha": 75.2, "beta": 80.02, "gamma": 77}, "sites": [["K", "1a", 0, 0, 0], ["V", "1b", 0, 0, 0.5], ["H", "2i", 0.4585, 0.7115, 0.2748], ["Cl", "2i", 0.142, 0.2184, 0.2603], ["Cl", "2i", 0.0841, 0.2418, 0.634], ["Cl", "2i", 0.3561, 0.7749, 0.5252], ["Cl", "2i", 0.5114, 0.6969, 0.1222]], "relaxed_in": "r²SCAN+rVV10", "starting_structure": "a calculated one from the Alexandria database"}, "values": {"sites": {"K": {"Vzz_1e21_V_per_m2": -1.61, "asymmetry": 0.7, "isotope": "39K", "quadrupole_coupling_size_MHz": 2.34, "highest_NQR_line_MHz": 1.26}, "V": {"Vzz_1e21_V_per_m2": 1.21, "asymmetry": 0.38, "isotope": "51V", "quadrupole_coupling_size_MHz": 1.52, "highest_NQR_line_MHz": 0.32}, "H": {"Vzz_1e21_V_per_m2": 2.14, "asymmetry": 0.02, "isotope": "2H", "quadrupole_coupling_size_MHz": 0.148, "highest_NQR_line_MHz": 0.112}, "Cl1": {"Vzz_1e21_V_per_m2": 11.9, "asymmetry": 0.09, "Vzz_axis": "towards a neighbouring V", "isotope": "35Cl", "quadrupole_coupling_size_MHz": 23.5, "highest_NQR_line_MHz": 11.8}, "Cl2": {"Vzz_1e21_V_per_m2": 10.9, "asymmetry": 0.09, "Vzz_axis": "towards a neighbouring V", "isotope": "35Cl", "quadrupole_coupling_size_MHz": 21.5, "highest_NQR_line_MHz": 10.8}, "Cl3": {"Vzz_1e21_V_per_m2": 10.5, "asymmetry": 0.23, "Vzz_axis": "towards a neighbouring V", "isotope": "35Cl", "quadrupole_coupling_size_MHz": 20.8, "highest_NQR_line_MHz": 10.5}, "Cl4": {"Vzz_1e21_V_per_m2": 28.4, "asymmetry": 0.09, "Vzz_axis": "towards a neighbouring H", "isotope": "35Cl", "quadrupole_coupling_size_MHz": 56.0, "highest_NQR_line_MHz": 28.1}}}, "ground_state": {"method": "r²SCAN+rVV10", "program": "dft", "energy_above_hull_meV_per_atom": 36, "magnetic_order": "none"}, "notes_on_the_results": {"notes": ["By Löwdin's projections, Cl1's p orbital along the axis of Vzz holds 1.67 electrons, and the two across it 1.86 each on average; Cl2's p orbital along the axis of Vzz holds 1.67 electrons, and the two across it 1.84 each on average; Cl4's p orbital along the axis of Vzz holds 1.41 electrons, and the two across it 1.97 each on average. These counts move charge from anions to cations, so they compare only between sites with like neighbours, and to about 0.03 electron. In our tests such counts followed large changes of a gradient, but not always those of about 10%.", "The remaining notes are on the crystal's structure and ground state.", "At its size, the gap in r²SCAN+rVV10 is typically 20 to 40% too narrow, by our tests, and can be under half the real one."]}, "run_times": {"this_property": ["r²SCAN+rVV10 single point with electric field gradients (12 atoms, 144 k-points): 21 s on 16 vCPUs (Intel Xeon).", "r²SCAN+rVV10 single point (12 atoms, 144 k-points): 13 s on 16 vCPUs (Intel Xeon).", "Together these used 9.1 vCPU-minutes."]}}